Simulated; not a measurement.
{"formula": "CsYTiS4", "space_group": "P2_1/m", "property": "relaxed structure and formation energy", "method": {"name": "r²SCAN+rVV10", "program": "dft"}, "notes": ["A learned potential took the relaxation's first steps, and DFT finished it. No distortion of lower symmetry was looked for, except any that an order of spins or orbitals brings, so the crystal may be unstable against one.", "The hull is built from a list of measured and predicted phases of these elements, in the same method. Most of those were relaxed by a learned potential and then loosely by DFT, which in a few left the potential's cell as it was.", "In our tests the cohesive energies of 22 transition metals missed by 0.4 eV per atom on average, and a compound carries its elements' errors in proportion.", "A label such as S1 counts that element's sites, in the structure's order.", "The formation energy is relative to bcc Cs, hcp Y (ferromagnetic in r²SCAN+rVV10, unlike the real metal; the moments lower that metal by about 40 meV per Y atom), ω-Ti (lower in r²SCAN+rVV10 than its usual form) and orthorhombic S₈.", "Our list of phases has no other structure of this formula, so none was compared.", "The gap in r²SCAN+rVV10 is typically 20 to 30% too narrow, by our tests."], "structure": {"cell": {"a": 6.542, "b": 6.748, "c": 9.426, "beta": 109.59}, "sites": [["Cs", "2e", 0.2373, 0.25, 0.4424], ["Y", "2e", 0.2846, 0.25, 0.9556], ["Ti", "2e", 0.7267, 0.25, 0.8373], ["S", "2e", 0.9303, 0.25, 0.6885], ["S", "2e", 0.9487, 0.25, 0.0723], ["S", "4f", 0.4877, 0.5042, 0.8062]], "relaxed_in": "r²SCAN+rVV10", "before_relaxation": {"source": "a calculated one from the Alexandria database", "space_group": "P2_1/m", "cell": {"a": 6.642, "b": 6.884, "c": 9.564, "beta": 108.71}, "sites": [["Cs", "2e", 0.2327, 0.25, 0.4405], ["Y", "2e", 0.2902, 0.25, 0.9564], ["Ti", "2e", 0.7375, 0.25, 0.8432], ["S", "2e", 0.9423, 0.25, 0.6961], ["S", "2e", 0.956, 0.25, 0.0729], ["S", "4f", 0.4993, 0.5006, 0.812]]}}, "values": {"formation_energy_eV_per_atom": -1.879, "energy_above_hull_meV_per_atom": 33, "cohesive_energy_eV_per_atom": 5.07, "band_gap_eV": 2.4, "gap_is_direct": false, "least_direct_gap_eV": 2.45, "density_g_per_cm3": 3.37, "volume_Å3_per_atom": 28.0, "magnetic_order": "none", "dimensions_of_bonding": 3, "is_polar": false, "nearest_neighbours_Å": {"Ti–S": 2.2, "Y–S": 2.77, "Cs–S": 3.36}, "neighbours": {"Cs": "9 S (8 at 3.36 to 3.78 and 1 at 4.35 Å) and 3 Ti (1 at 4.01 and 2 at 4.34 Å) [2 more S at 4.83 Å]", "Y": "8 S (6 at 2.77 to 2.82 and 2 at 3.68 Å) and 2 Ti at 3.43 and 3.44 Å [1 more S at 4.11 Å]", "Ti": "4 S (1 at 2.20, 1 at 2.24 and 2 at 2.27 Å) and 2 Y at 3.43 and 3.44 Å [TiS₄ tetrahedron, angles 98 to 117°]", "S1": "1 Ti at 2.24 Å, 1 Y at 2.79 Å and 4 Cs (1 at 3.54, 2 at 3.63 and 1 at 4.35 Å)", "S2": "1 Ti at 2.20 Å, 3 Y (1 at 2.77 and 2 at 3.68 Å) and 1 Cs at 3.36 Å", "S3": "1 Ti at 2.27 Å, 2 Y at 2.79 and 2.82 Å and 2 Cs at 3.69 and 3.78 Å"}, "lowest_mixture_of_other_formulas": [{"formula": "CsY3S5", "space_group": "Pnma", "share_of_atoms": 0.429, "formation_energy_eV_per_atom": -2.333, "structure_is_by_analogy": true}, {"formula": "CsTi3S6", "space_group": "P-31m", "share_of_atoms": 0.369, "formation_energy_eV_per_atom": -1.639, "structure_is_from": "our own calculations"}, {"formula": "Cs2TiS3", "space_group": "Cmcm", "share_of_atoms": 0.138, "formation_energy_eV_per_atom": -1.66, "structure_is_from": "the Materials Project"}, {"formula": "Cs4Ti3S14", "space_group": "C2/c", "share_of_atoms": 0.065, "formation_energy_eV_per_atom": -1.217, "structure_is_from": "the Materials Project"}], "energy_above_that_mixture_meV_per_atom": 33}, "notes_on_the_results": {"notes": ["Through its 8 S, Y shares edges with 4 Y and 4 Ti, and corners with 2 Y. Through its 4 S, Ti shares edges with 4 Y. That count leaves out Cs.", "No moments survive from a start with parallel spins.", "The band gap is indirect, from the zone-boundary point k = (0.5, 0, 0) to the zone-boundary point k = (0, 0, 0.5). The least direct gap lies at a point near k = (0.38, 0, −0.07). Here k is in the reciprocal axes of the conventional cell."], "on_the_method": {"known_error": "On compounds with a large volume per atom in our tests, it missed measured formation enthalpies by 0.06 eV per atom and volumes by 1.7% on average. Its competing phases and elements may have used any of our builds. Put on one zero, their energies agreed within 0.13 meV per atom in nine of ten, but about one magnetic run in fifty ended in another state."}}, "run_times": {"relaxation_and_ground_state": ["The learned potential PET-MAD, first guess at the structure, which DFT may not use (14 atoms): 17 s on 4 vCPUs (Intel Xeon).", "r²SCAN+rVV10 single point (14 atoms, 24 k-points, spin-polarised): 20 s on 4 vCPUs (Intel Xeon).", "r²SCAN+rVV10 single point (14 atoms, 96 k-points): 8 s on 16 vCPUs (Intel Xeon).", "r²SCAN+rVV10 relaxation (14 atoms, 24 k-points, 6 steps): 11 s on 16 vCPUs (Intel Xeon).", "r²SCAN+rVV10 single point with band energies, 2 runs (14 atoms, 24 k-points): 7 s (bands at 59 k-points) and 11 s (bands at 86 k-points) on 16 vCPUs (Intel Xeon).", "Together these used 12 vCPU-minutes."]}}